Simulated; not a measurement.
{"formula": "Ir2Al2Si", "space_group": "P-3m1", "property": "relaxed structure and formation energy", "method": {"name": "r²SCAN", "program": "our DFT code", "known_error": "On alloys and other crystals with few anions or none in our tests, it missed measured formation enthalpies by 0.05 eV per atom and volumes by 1.5% on average. Its competing phases and elements may have used any of our builds. Put on one zero, their energies agreed within 0.13 meV per atom in nine of ten, but about one magnetic run in fifty ended in another state."}, "notes": ["A learned potential took the relaxation's first steps, and DFT finished it. No distortion of lower symmetry was looked for, except any that an order of spins or orbitals brings, so the crystal may be unstable against one.", "The values with spin–orbit coupling rest on a further run, with no atom moved. All the others leave it out. In our tests on six compounds, our DFT code and VASP differed by 0.01 eV per atom on average in the coupling's effect on the formation energy.", "The hull is built from a list of measured and predicted phases of these elements, in the same method. Most of those were relaxed by a learned potential and then loosely by DFT, which in a few left the potential's cell as it was.", "In our tests the cohesive energies of 22 transition metals missed by 0.4 eV per atom on average, and a compound carries its elements' errors in proportion.", "The states at the Fermi level are averaged over about 0.1 eV.", "The formation energy is relative to fcc Ir, fcc Al and diamond Si.", "Our list of phases has no other structure of this formula, so none was compared."], "values": {"formation_energy_eV_per_atom": -0.803, "energy_above_hull_meV_per_atom": 60, "cohesive_energy_eV_per_atom": 6.02, "band_gap_eV": 0.0, "states_at_fermi_level_per_eV_per_atom": 0.35, "unenhanced_sommerfeld_coefficient_mJ_per_K2_per_mol_of_atoms": 0.82, "density_g_per_cm3": 10.32, "volume_Å3_per_atom": 15.01, "magnetic_order": "none", "formation_energy_with_spin_orbit_eV_per_atom": -0.787, "band_gap_with_spin_orbit_eV": 0.0, "states_at_fermi_level_with_spin_orbit_per_eV_per_atom": 0.37, "dimensions_of_bonding": 3, "is_polar": false, "nearest_neighbours_Å": {"Ir–Si": 2.49, "Ir–Al": 2.51}, "neighbours": {"Ir": "3 Si at 2.49 Å, 5 Al (1 at 2.51, 3 at 2.60 and 1 at 2.70 Å) and 3 Ir at 2.84 Å", "Al": "5 Ir (1 at 2.51, 3 at 2.60 and 1 at 2.70 Å), 3 Al at 2.74 Å and 3 Si at 3.03 Å", "Si": "6 Ir at 2.49 Å and 6 Al at 3.03 Å"}, "lowest_mixture_of_other_formulas": [{"formula": "IrAl2", "space_group": "Cmcm", "share_of_atoms": 0.36, "formation_energy_eV_per_atom": -0.881, "structure_is_by_analogy": true}, {"formula": "IrAl", "space_group": "Pm-3m", "share_of_atoms": 0.32, "formation_energy_eV_per_atom": -1.037, "structure_is_from": "the Materials Project"}, {"formula": "Ir3Si5", "space_group": "P2_1/c", "share_of_atoms": 0.32, "formation_energy_eV_per_atom": -0.666, "structure_is_from": "the Materials Project"}], "energy_above_that_mixture_meV_per_atom": 60}, "structure": {"cell": {"a": 4.076, "c": 5.216}, "sites": [["Ir", "2d", "1/3", "2/3", 0.1532], ["Al", "2d", "1/3", "2/3", 0.6353], ["Si", "1a", 0, 0, 0]], "relaxed_in": "r²SCAN", "before_relaxation": {"source": "a calculated one from the Alexandria database", "space_group": "P-3m1", "cell": {"a": 4.107, "c": 5.251}, "sites": [["Ir", "2d", "1/3", "2/3", 0.1532], ["Al", "2d", "1/3", "2/3", 0.6346], ["Si", "1a", 0, 0, 0]]}}, "notes_on_the_results": {"notes": ["No lower state came from starting with parallel spins."]}, "run_times": {"relaxation_and_ground_state": ["The learned potential PET-MAD, first guess at the structure, which DFT may not use (5 atoms): 12 s on 4 vCPUs (AMD EPYC).", "Our DFT code, r²SCAN single point, 5 runs (5 atoms): from 5 s (525 k-points, light settings) to 7 s (1,152 k-points) on 4 vCPUs (AMD EPYC), summing to 31 s.", "Our DFT code, r²SCAN relaxation (5 atoms, 486 k-points, 5 steps): 14 s on 4 vCPUs (AMD EPYC).", "Our DFT code, r²SCAN single point with band energies (5 atoms, 800 k-points, bands at 359 k-points): 10 s on 4 vCPUs (AMD EPYC).", "Our DFT code, r²SCAN single point with density of states (5 atoms, 288 k-points, 2,304-point k-mesh for the density of states): 7 s on 4 vCPUs (AMD EPYC).", "Our DFT code, r²SCAN+SOC single point with density of states (5 atoms, 288 k-points, 2,304-point k-mesh for the density of states): 10 s on 16 vCPUs (AMD EPYC).", "Together these used 7.6 vCPU-minutes."]}}